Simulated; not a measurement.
{"material": "amorphous Sb₂₂Ge₁₉Te₅₉", "family": "selector and phase-change alloys", "design": {"base": "Te", "second": "Sb", "second_percent": 22, "third": "Ge", "third_percent": 19, "fourth": null, "fourth_percent": 0}, "nominal_atomic_percent": {"Ge": 19.0, "Sb": 22.0, "Te": 59.0}, "method": "One cell of this glass, which learned potentials quenched from the melt and DFT then relaxed. One cell's values scatter about the glass's. The melts were cooled under a load, which was chosen to bring six trial glasses near their measured densities. So fast a quench leaves more disorder than a real glass has, and the composition may really crystallise or unmix. VASP then calculated the cells in r²SCAN+rVV10 at one k-point, without spin. A cell counts as relaxed if no force is over 0.15 eV/Å. A learned potential proposes how the ions follow a strain or a field, and directions in which it slides are pinned. That can leave one cell's modulus a fifth too high. The moduli are Voigt's averages, an upper bound. Neighbours are counted within 0.4 Å of the sum of their covalent radii but not across four-membered rings, and their means are over the atoms. The mean bond length averages each kind of bond's median. The formation energy is from the elements' crystals and molecules, whose runs had their own cutoff and k-meshes, with no correction. The electrons' responses are plain r²SCAN's. The spectrum is of independent electrons on a finer mesh, with the empty bands raised by HSE06's shift. Tauc's line is fitted where α is 100,000 to 400,000 per cm. The index is at 1550 nm, from that spectrum alone. The index leaves out the defects' absorption, below the Tauc gap or under 0.25 eV in r²SCAN. A nearly gapless cell's index can be a fifth from the others'.", "check_against_measurements": {"summary": "Against measurements on chalcogenide films and glasses, this method's mean error, and its root-mean-square error in a change, were: density 3% low and 4% (32 cases, and 1 with no value); Young's modulus 14% low and 20% (32 cases); index 7% high and 11% (18 cases); dielectric constant κ 4% high and 24% (8 cases, and 2 with no value); Tauc gap 22% low and 29% (27 cases). Over amorphous materials of all sorts, they were 1% high and 2% for 50 bond lengths, and 1% high and 13% for 53 coordination numbers. Between like materials the Tauc gap did no better than predicting no change. There were too few cases to judge dielectric constant κ. No formation energy or thermal conductivity was compared.", "properties": {"density": {"bar": "met", "least_change_taken_as_resolved": "10%"}, "Young's modulus": {"bar": "missed, with an error in a change of 20%, against a bar of 13% and 44% for predicting no change", "least_change_taken_as_resolved": "22%"}, "refractive index": {"bar": "missed, with an error in a change of 11%, against a bar of 3.5% and 22% for predicting no change", "least_change_taken_as_resolved": "13%"}, "mean bond length": {"bar": "missed, with an error in a change of 2.7% among films, against a bar of 2% and 22% for predicting no change", "least_change_taken_as_resolved": "4%"}, "mean coordination number": {"bar": "missed, with an error in a change of 13% (15% among films), against a bar of 10% and 69% for predicting no change", "least_change_taken_as_resolved": "17%"}}, "failed": {"Tauc gap, between like materials": "an error in a change of 29%, against a bar of 9% and 24% for predicting no change"}}, "atoms_in_the_cell": {"Ge": 19, "Sb": 22, "Te": 59}, "density_g_per_cm3": 5.582, "youngs_modulus_gpa": 19.351, "mean_coordination": 2.8, "mean_bond_length_angstrom": 2.793, "formation_energy_ev_per_atom": 0.033, "refractive_index": 4.719, "tauc_gap_ev": 0.636, "bulk_modulus_gpa": 16.178, "shear_modulus_gpa": 7.439, "hse06_gap_between_levels_at_gamma_ev": 0.831, "failures": ["It gave no response to a field. Its Born charges missed their sum rule by over 0.1 e an atom, as a stalled run's can, and it is left out."], "structure_from_the_learned_potential": {"cubic_cell_side_angstrom": 14.9, "positions_angstrom": {"Ge": [[12.91, 7.489, 9.167], [0.343, 9.77, 7.418], [1.42, 8.099, 3.571], [2.749, 2.937, 6.634], [13.677, 0.953, 5.276], [14.082, 2.746, 14.498], [11.878, 11.645, 13.999], [14.499, 11.899, 3.873], [6.195, 1.956, 8.674], [13.627, 10.18, 2.213], [5.202, 14.058, 1.156], [11.722, 11.429, 8.601], [12.587, 4.142, 7.395], [2.645, 3.058, 14.36], [9.764, 7.459, 12.415], [11.885, 14.883, 11.365], [2.886, 14.093, 4.8], [4.953, 8.193, 12.56], [13.726, 11.323, 10.233]], "Sb": [[2.237, 1.358, 10.251], [0.344, 7.186, 0.144], [8.903, 12.115, 11.501], [4.65, 9.281, 5.944], [5.219, 4.075, 11.44], [7.319, 12.795, 8.024], [5.226, 5.844, 7.81], [10.646, 4.746, 14.716], [0.043, 0.818, 2.701], [6.861, 1.499, 3.492], [8.52, 7.702, 4.083], [3.574, 10.203, 9.723], [10.835, 13.282, 3.713], [7.321, 5.083, 0.96], [4.0, 4.709, 3.159], [10.528, 9.744, 5.401], [11.489, 4.402, 11.021], [1.548, 6.814, 12.395], [11.089, 1.814, 1.881], [5.442, 11.775, 13.013], [8.988, 3.625, 6.627], [7.692, 10.152, 2.756]], "Te": [[10.86, 2.496, 8.561], [1.173, 12.094, 9.13], [12.638, 14.246, 1.503], [8.048, 1.269, 10.648], [14.065, 5.152, 9.37], [10.928, 5.646, 6.012], [14.491, 3.376, 5.801], [13.753, 7.725, 3.234], [2.633, 6.326, 5.067], [8.764, 14.689, 2.139], [14.122, 8.808, 11.102], [11.087, 1.317, 4.79], [8.874, 4.449, 12.499], [11.826, 2.038, 13.486], [6.214, 14.107, 10.366], [2.349, 13.577, 11.243], [2.479, 8.685, 1.272], [11.031, 10.565, 2.281], [6.511, 9.436, 14.201], [3.381, 12.768, 14.731], [1.626, 4.804, 1.49], [1.514, 10.354, 5.03], [7.18, 8.123, 6.559], [9.276, 7.153, 0.78], [13.644, 12.995, 12.324], [3.202, 4.504, 9.543], [0.96, 0.851, 14.669], [2.588, 1.801, 4.076], [12.266, 6.459, 13.147], [7.445, 0.427, 6.739], [9.967, 14.073, 13.196], [14.289, 1.555, 9.644], [8.763, 3.863, 3.048], [14.212, 10.118, 14.564], [7.234, 12.983, 14.848], [10.887, 10.138, 11.955], [5.734, 6.859, 2.447], [5.49, 1.806, 0.949], [12.599, 12.008, 6.188], [13.367, 8.005, 6.635], [10.314, 13.499, 9.34], [13.429, 3.674, 1.973], [7.59, 4.679, 8.904], [13.737, 14.579, 7.627], [4.656, 11.894, 7.199], [3.352, 0.579, 7.803], [2.7, 9.593, 12.571], [4.152, 5.843, 13.574], [5.395, 3.687, 5.902], [1.516, 13.229, 2.535], [0.629, 3.907, 12.608], [4.927, 10.183, 3.291], [8.471, 11.722, 5.024], [5.94, 8.266, 10.173], [10.421, 6.759, 9.72], [2.235, 8.125, 8.409], [5.399, 13.723, 3.753], [4.469, 1.593, 12.443], [9.79, 9.724, 8.25]]}}, "structure_relaxed_by_dft": {"cubic_cell_side_angstrom": 15.106, "positions_angstrom": {"Ge": [[12.405, 8.064, 9.052], [0.236, 9.664, 7.965], [1.417, 8.086, 3.573], [2.688, 2.885, 6.84], [13.862, 1.31, 5.272], [14.311, 2.691, 14.709], [12.202, 11.991, 14.277], [15.056, 11.631, 3.724], [5.863, 2.041, 8.287], [13.814, 10.219, 2.066], [5.253, 14.172, 1.252], [11.91, 12.441, 8.219], [12.718, 4.386, 7.589], [2.603, 2.838, 14.297], [9.639, 7.651, 12.99], [11.7, 0.1, 11.546], [2.989, 14.32, 5.045], [5.0, 8.256, 12.752], [13.686, 11.95, 10.039]], "Sb": [[2.228, 1.183, 10.52], [0.495, 7.096, 0.124], [8.871, 12.283, 12.03], [4.801, 9.374, 5.824], [5.803, 3.185, 11.941], [7.293, 12.856, 8.22], [5.46, 5.834, 8.131], [10.973, 4.974, 15.099], [0.014, 0.941, 2.822], [7.067, 1.494, 3.434], [8.829, 7.933, 4.467], [3.687, 10.214, 9.839], [11.148, 13.448, 3.656], [7.417, 5.428, 0.902], [4.035, 4.795, 3.142], [10.946, 9.854, 5.463], [11.496, 4.772, 11.208], [1.739, 6.695, 12.611], [11.264, 1.776, 1.862], [5.433, 11.804, 13.357], [9.193, 3.507, 6.769], [8.032, 10.349, 3.018]], "Te": [[11.154, 2.513, 8.614], [1.119, 12.328, 9.119], [12.953, 14.455, 1.524], [7.464, 1.274, 10.52], [13.898, 5.585, 9.614], [10.958, 5.631, 6.08], [14.561, 3.778, 5.844], [13.941, 7.792, 3.15], [2.596, 6.278, 5.06], [8.919, 14.92, 2.047], [14.111, 9.391, 10.604], [11.245, 1.238, 4.811], [8.954, 4.603, 13.098], [11.933, 2.278, 13.79], [6.068, 13.976, 10.597], [2.235, 13.534, 11.375], [2.459, 8.76, 1.292], [11.263, 10.755, 2.131], [6.446, 9.46, 14.543], [3.382, 12.886, 15.022], [1.731, 4.79, 1.31], [1.613, 10.196, 5.165], [7.304, 8.37, 6.795], [9.444, 7.46, 0.774], [13.63, 13.346, 12.266], [3.926, 4.096, 9.937], [0.924, 0.716, 14.727], [2.608, 1.793, 4.308], [12.319, 6.764, 13.189], [7.282, 0.157, 6.74], [9.906, 14.487, 13.449], [14.654, 1.624, 9.538], [9.036, 3.999, 2.708], [14.495, 10.506, 14.705], [7.277, 12.908, 0.17], [10.857, 10.306, 12.558], [5.858, 6.897, 2.762], [5.567, 1.706, 0.98], [13.41, 12.509, 5.501], [13.526, 8.005, 6.656], [10.098, 13.679, 9.768], [13.686, 3.63, 2.036], [7.828, 4.58, 9.1], [14.469, 14.962, 7.388], [4.682, 11.838, 7.307], [3.485, 0.488, 8.053], [2.748, 9.637, 12.716], [4.24, 5.914, 13.663], [5.291, 3.854, 5.996], [1.547, 13.48, 2.781], [0.517, 3.922, 12.708], [5.235, 10.497, 3.283], [8.839, 11.906, 5.256], [6.091, 8.591, 10.385], [10.162, 6.887, 9.777], [2.364, 8.105, 8.537], [5.6, 14.04, 3.911], [4.416, 0.965, 12.962], [10.544, 10.124, 8.35]]}}, "run_times": ["melt and quench on a learned NEP in LAMMPS, and an anneal on PET-MAD-S 1.6, 6 runs (100 atoms): 1,496 to 1,924 s each on 4 vCPUs (AMD EPYC).", "r²SCAN+rVV10 relaxation in VASP, 5 runs (100 atoms): 778 to 1,723 s each on 16 vCPUs (AMD EPYC, Intel Xeon).", "r²SCAN response to a field in VASP, 3 runs (100 atoms): 4,494 to 11,606 s each on 16 vCPUs (AMD EPYC, Intel Xeon).", "r²SCAN+rVV10 elastic constants in VASP, 5 runs (100 atoms): 714 to 1,560 s each on 16 vCPUs (AMD EPYC, Intel Xeon).", "HSE06 levels in VASP, 3 runs (100 atoms): 137 to 211 s each on 16 vCPUs (AMD EPYC, Intel Xeon).", "r²SCAN optical spectrum in VASP, 3 runs (100 atoms): 441 to 607 s each on 16 vCPUs (AMD EPYC, Intel Xeon).", "r²SCAN+rVV10 force constants in VASP (100 atoms): 509 s on 16 vCPUs (Intel Xeon)."]}